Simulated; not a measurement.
{"step": "H in the O vacancy + H on a nearby anion → the vacancy + H₂, in a cell of charge +2", "site": "a vacancy of O", "place": "1.9 Å into the amorphous Al₂O₃ from interface 1, bixbyite In₂O₃(001) under amorphous Al₂O₃", "stack": "amorphous Al₂O₃ on bixbyite In₂O₃(001)", "series": ["the reactions of one O vacancy (at O203, a vacancy of O) in a stack of amorphous Al₂O₃ on bixbyite In₂O₃(001), by the reagent", "the step H in the O vacancy + H on a nearby anion → the vacancy + H₂, in a cell of charge +2, at the O vacancy of amorphous Al₂O₃ in a stack of amorphous Al₂O₃ on bixbyite In₂O₃(001), by its depth at interface 1, bixbyite In₂O₃(001) under amorphous Al₂O₃"], "model": "The clean cell has 230 atoms and is 10.2 × 10.2 Å in the plane. It repeats 15 Å of bixbyite In₂O₃ and 12 Å of amorphous Al₂O₃, with no vacuum. The periodic stack has 15 Å of bixbyite In₂O₃(001), at its own lattice, and 12 Å of amorphous Al₂O₃, with two abrupt interfaces and no hydrogen. The glass was melted and quenched between the crystal's faces, with springs to keep the crystal whole, on the learned potential NEP89, and then annealed on the learned potential PET-MAD, while a restraint kept the layers from polarising along the normal. This one was chosen from 8 that r²SCAN relaxed, by their energies, gaps, built-in fields and odd coordinations. r²SCAN aged it by keeping whichever of 140 local disturbances lowered it, and relaxed its atoms and its period. It is one model of many possible local structures. The disorder of so small a cell leaves a built-in field of about 0.5 V/nm in the film, in HSE06, which shifts its levels with depth.", "method": "Plane-wave PAW DFT in our DFT code, with waves that fade out about a cutoff of 510 eV and end at 561, the one k-point (¼, ¼, ¼) and 0.01 eV of Gaussian smearing. A model of springs sketched routes for this step, with its possible partners and the sides from which they meet. A learned potential followed those, and proposed 4 routes. The meta-GGA r²SCAN took a single point at each one's top, and relaxed the ends of the lowest 3, with all atoms free in a fixed lattice. It ran a climbing-image nudged elastic band of five inner images on 2 of them, and the one with about the lowest top is given, with a preference for the named bonds and for low ends. The screened hybrid HSE06 then relaxed that route's ends and band again. The values in the double range-separated hybrid HISS are single points on HSE06's structures. A charge's periodic images are removed by this study's own solution of Komsa and Pasquarello's model for layered dielectrics. A band edge is the bulk's in the same functional, lined up by the potential in its layer. Every functional's start, top and end were solved with a search for lower electronic states. This is one step at one site of one model, and another mechanism can be lower. The energies have no vibrations, tunnelling or temperature.", "known_errors": "Against 10 measured activation energies of H₂'s reaction with dangling bonds and of the H's loss, with zero-point terms, HSE06 was 0.35 eV off on average (16% of their size). That missed our marks, but beat predicting no change between like cases. The others' mean misses were: HISS 0.36 eV (17%), r²SCAN 0.39 eV (18%). At the Si and Ge of a channel, its barriers counted from H₂ in the gas were on average 0.33 eV too low (21%), and its energies to free an H atom 0.48 eV too high (18%). Some of the measured barriers count from H₂ dissolved in the oxide, which could move that first error by 0.1 eV (6%) either way. Those are all in Si, SiGe, SiC or SiO₂, and no other material's, passivant's or step's energy was checked. In 162 cases drawn at random, a wider search from another seed found a top over 0.1 eV lower in r²SCAN for 11, by up to 1.05 eV (65% of its barrier). In 124 cases, VASP's r²SCAN barrier on the same structures differed by 0.01 eV on average (0.9%).", "conventions": "The reaction energy is the end's less the start's. Each is this route's own local minimum, with the reactants or the products side by side, and their lowest form can lie well under it. Atoms keep their numbers in the clean stack, but for added ones and the site's own H, which follow those, and z runs across the layers. Each near atom is given in one periodic image, so a bond may cross the cell's edge. An IAO charge is an atom's charge in our DFT code's intrinsic atomic orbitals. This thin cell's gap is wider than the bulk's, so it can hold a carrier on atoms that it would leave in a thick layer.", "bonds_in_HSE06": {"broken": ["Al143–H231", "Al148–O165", "Al164–O180", "Al164–O196", "O184–H232"], "formed": ["Al133–O196", "Al148–O210", "Al150–O165", "Al156–O180", "Al164–O184", "H231–H232"]}, "barrier_eV": {"HSE06": 1.62, "HISS": 1.88, "r²SCAN": 1.45}, "reverse_barrier_eV": {"HSE06": 0.62, "HISS": 0.71, "r²SCAN": 0.62}, "reaction_energy_eV": {"HSE06": 0.99, "HISS": 1.17, "r²SCAN": 0.84}, "agreement_of_the_functionals": {"spread_of_the_barrier": "0.43 eV, or 27% of HSE06's barrier", "all_give_the_reaction_energy_one_sign": true}, "paths": {"HSE06": {"distance_along_it_angstrom": [0.0, 0.97, 1.84, 2.87, 3.75, 4.35, 5.01], "uncorrected_energy_eV": [0.0, 0.08, 0.37, 1.14, 1.55, 1.07, 0.94], "lengths_angstrom": {"Al133–O196": [2.94, 2.97, 2.69, 2.09, 2.03, 2.02, 2.03], "Al140–H231": [2.17, 2.32, 2.54, 2.64, 2.93, 2.77, 2.69], "Al143–H231": [1.62, 1.62, 1.62, 1.64, 1.79, 2.01, 2.09], "Al148–O165": [1.92, 1.93, 2.09, 2.41, 2.5, 2.49, 2.41], "Al148–O210": [2.45, 2.4, 2.29, 2.09, 2.03, 2.03, 2.02], "Al150–O165": [2.6, 2.55, 2.3, 2.12, 2.08, 2.08, 2.09], "Al156–O180": [2.66, 2.42, 2.23, 2.1, 2.04, 2.0, 2.01], "Al164–O180": [2.04, 2.44, 2.68, 2.88, 3.19, 3.29, 3.3], "Al164–O184": [3.59, 3.46, 3.34, 2.87, 2.2, 1.99, 1.93], "Al164–O196": [1.83, 1.81, 1.85, 2.6, 3.21, 3.33, 3.38], "Al164–H231": [4.38, 4.17, 3.99, 3.55, 3.03, 3.08, 3.51], "O184–H232": [0.96, 0.97, 0.97, 0.99, 1.25, 1.88, 2.25], "H231–H232": [2.71, 2.27, 1.88, 1.7, 1.02, 0.76, 0.75]}}, "r²SCAN": {"distance_along_it_angstrom": [0.0, 1.0, 1.93, 2.83, 3.72, 4.37, 4.99], "uncorrected_energy_eV": [0.0, 0.09, 0.39, 1.09, 1.39, 0.9, 0.79], "lengths_angstrom": {"Al133–O196": [2.95, 2.99, 2.69, 2.14, 2.04, 2.04, 2.05], "Al140–H231": [2.15, 2.31, 2.55, 2.64, 2.92, 2.76, 2.69], "Al143–H231": [1.62, 1.62, 1.63, 1.64, 1.77, 2.01, 2.09], "Al148–O165": [1.92, 1.93, 2.07, 2.3, 2.4, 2.38, 2.29], "Al148–O210": [2.46, 2.4, 2.29, 2.11, 2.03, 2.03, 2.03], "Al150–O165": [2.61, 2.56, 2.31, 2.14, 2.09, 2.09, 2.11], "Al156–O180": [2.68, 2.43, 2.22, 2.1, 2.04, 2.01, 2.01], "Al164–O180": [2.04, 2.47, 2.71, 2.89, 3.2, 3.31, 3.31], "Al164–O184": [3.58, 3.44, 3.3, 2.88, 2.19, 1.97, 1.93], "Al164–O196": [1.84, 1.82, 1.87, 2.53, 3.2, 3.33, 3.37], "Al164–H231": [4.38, 4.17, 3.96, 3.57, 3.04, 3.11, 3.52], "O184–H232": [0.97, 0.97, 0.98, 0.99, 1.23, 1.91, 2.25], "H231–H232": [2.69, 2.26, 1.84, 1.68, 1.04, 0.76, 0.75]}}}, "hydrogen's_vibrations_in_r²SCAN": {"moving_atoms_with_all_others_held": ["H231", "H232"], "harmonic_modes_per_cm": {"start": [453, 688, 826, 975, 1812, 3597], "top": ["580i", 630, 1103, 1361, 1432, 1596], "end": [349, 369, 519, 700, 808, 4220]}, "zero_point_energy_to_add_eV": {"barrier": {"H": -0.138, "D": -0.098}, "reverse_barrier": {"H": -0.052, "D": -0.037}, "reaction_energy": {"H": -0.086, "D": -0.061}}}, "rates": {"about": "Estimates as (kT/h) exp(−barrier/kT), with any zero-point term above, and with no entropy or tunnelling. They are for atoms that already lie as at that end, so the supply of a reactant isn't in them. A barrier under 0.15 eV has none, nor has a path with no top between its ends, or an end that is held or that lies over a dip. The isotope ratio is from the harmonic partition functions of the modes above. An error of 0.1 eV is a factor of 18 at 125 °C, and of 6 at 400 °C.", "forward at 125 °C": {"log10_per_second": {"HSE06": -5.8, "HISS": -9.1, "r²SCAN": -3.7}, "spread_in_decades": 5.4, "rate_over_that_with_D_for_every_moving_H": 3.9}, "forward at 400 °C": {"log10_per_second": {"HSE06": 2.1, "HISS": 0.1, "r²SCAN": 3.3}, "spread_in_decades": 3.2, "rate_over_that_with_D_for_every_moving_H": 2.5}, "reverse at 125 °C": {"log10_per_second": {"HSE06": 5.7, "HISS": 4.6, "r²SCAN": 5.7}, "spread_in_decades": 1.1, "rate_over_that_with_D_for_every_moving_H": 2.5}, "reverse at 400 °C": {"log10_per_second": {"HSE06": 8.9, "HISS": 8.2, "r²SCAN": 8.9}, "spread_in_decades": 0.7, "rate_over_that_with_D_for_every_moving_H": 2.2}}, "electrons_in_HSE06": {"gap of bixbyite In₂O₃, eV": 2.6, "start": {"iao_charges": {"H231": -0.24, "H232": 0.41, "Al140": 1.28, "Al143": 1.14, "Al164": 1.28, "O184": -0.77}, "localised orbitals over the valence edge of bixbyite In₂O₃": [{"eV": -0.06, "spin": "both", "filling": 1.0, "largest_shares": {"H231": 0.26, "O187": 0.12, "O206": 0.06, "O224": 0.06}}]}, "top": {"iao_charges": {"H231": -0.21, "H232": 0.27, "Al140": 1.3, "Al143": 1.23, "Al164": 1.35, "O184": -0.78}}, "end": {"iao_charges": {"H231": 0.04, "H232": 0.07, "Al140": 1.29, "Al143": 1.3, "Al164": 1.34, "O184": -0.88}}}, "ends_in_HSE06": {"start": [{"atom": "H231", "bonds_angstrom": {"Al143": 1.62}}, {"atom": "H232", "bonds_angstrom": {"O184": 0.965}}, {"atom": "Al140", "bonds_angstrom": {"O227": 1.715, "O224": 1.74, "O205": 1.783, "O216": 1.91}, "bond_angles_degrees": [95.2, 96.0, 96.6, 112.3, 118.8, 125.8]}, {"atom": "Al143", "bonds_angstrom": {"H231": 1.62, "O120": 1.843, "O114": 1.888, "O206": 1.925, "O113": 1.951}}, {"atom": "Al164", "bonds_angstrom": {"O196": 1.827, "O171": 1.869, "O221": 1.954, "O199": 1.975, "O225": 1.992, "O180": 2.042}}, {"atom": "O184", "bonds_angstrom": {"H232": 0.965, "Al136": 1.817, "Al125": 1.877}, "bond_angles_degrees": [113.2, 114.9, 129.2]}], "end": [{"atom": "H231", "bonds_angstrom": {"H232": 0.754}}, {"atom": "H232", "bonds_angstrom": {"H231": 0.754}}, {"atom": "Al140", "bonds_angstrom": {"O227": 1.716, "O224": 1.739, "O205": 1.762, "O216": 1.811}, "bond_angles_degrees": [100.7, 101.5, 102.6, 109.5, 112.8, 125.8]}, {"atom": "Al143", "bonds_angstrom": {"O120": 1.794, "O206": 1.803, "O114": 1.812, "O113": 1.847}, "bond_angles_degrees": [89.8, 92.1, 101.2, 114.3, 117.1, 126.7]}, {"atom": "Al164", "bonds_angstrom": {"O225": 1.795, "O199": 1.862, "O221": 1.877, "O184": 1.928, "O171": 2.012}}, {"atom": "O184", "bonds_angstrom": {"Al136": 1.827, "Al125": 1.906, "Al164": 1.928}, "bond_angles_degrees": [114.8, 117.6, 127.1]}]}, "near_atoms_in_HSE06_angstrom": {"start": {"H232": [0.3, -0.73, 0.88], "H231": [-0.46, -0.22, -1.68], "O184": [0.34, 0.04, 1.46], "Al136": [1.64, 1.22, 1.01], "O120": [1.46, 1.52, -0.74], "Al143": [0.66, 0.81, -2.24], "Al164": [1.75, -3.17, 0.68], "O199": [2.19, -1.43, -0.15], "Al125": [-1.19, 0.31, 2.51], "O224": [-1.89, -1.79, -0.74], "O215": [-1.62, 2.05, 1.76], "O225": [-0.08, -2.84, 1.38], "Al134": [-2.87, 1.41, 0.46], "O206": [1.7, -0.71, -2.8], "O176": [-2.15, 2.68, -0.72], "O171": [0.91, -3.43, -0.96], "O113": [-0.73, 1.84, -3.13], "O181": [1.18, 2.65, 1.97], "Al159": [-1.38, -3.18, 0.19], "Al140": [-1.7, -1.83, -2.47], "Al156": [2.0, -2.16, -1.77], "Al129": [3.49, -0.98, 0.94], "O221": [3.01, -2.43, 1.98], "O200": [-0.16, 1.11, 3.83], "O227": [-2.45, -0.6, -3.4], "Al147": [2.72, 2.57, -1.54], "O114": [1.83, 1.94, -3.19], "O205": [-0.39, -2.65, -3.35], "O180": [3.49, -3.75, -0.23], "O216": [-3.02, -3.17, -2.76], "Al133": [4.55, -3.35, 1.19], "O196": [1.96, -4.6, 1.8], "Al148": [-3.18, -4.18, 2.46], "In44": [-3.91, -1.73, -4.43], "In47": [-1.47, -4.3, -4.15], "O165": [-4.75, -3.13, 2.87], "Al150": [4.72, 4.55, 3.29], "O210": [4.89, 5.04, 1.59]}, "top, those over 0.1 Å from the start": {"H232": [0.0, 0.0, 0.0], "H231": [-0.25, 0.01, -0.98], "O184": [0.4, -0.07, 1.19], "O120": [1.53, 1.71, -0.71], "Al143": [0.81, 0.86, -2.14], "Al164": [1.19, -2.06, 0.7], "O199": [2.4, -1.03, -0.25], "Al125": [-1.09, 0.23, 2.45], "O215": [-1.57, 1.98, 1.81], "O225": [-0.28, -2.79, 1.42], "O206": [1.7, -0.69, -2.7], "O176": [-2.0, 2.66, -0.67], "O171": [1.06, -3.12, -0.85], "O113": [-0.65, 1.69, -3.0], "O181": [1.17, 2.76, 1.91], "Al159": [-1.56, -3.19, 0.24], "Al140": [-1.8, -1.99, -2.46], "Al156": [2.46, -2.18, -1.63], "Al129": [3.52, -0.81, 1.1], "O221": [2.57, -2.15, 1.92], "O200": [-0.06, 1.07, 3.73], "Al147": [2.82, 2.7, -1.51], "O114": [1.92, 2.0, -3.16], "O180": [3.75, -3.4, -0.63], "O216": [-3.07, -3.26, -2.78], "Al133": [4.19, -3.42, 1.13], "O196": [2.74, -4.61, 1.9], "Al148": [-3.23, -4.37, 2.3], "O165": [-5.36, -3.26, 2.94], "Al150": [4.58, 4.84, 3.2], "O210": [5.2, 5.16, 1.44]}, "end, those over 0.1 Å from the start": {"H232": [-0.3, 0.11, -0.69], "H231": [-0.78, 0.17, -1.27], "O184": [0.5, -0.18, 1.38], "O120": [1.5, 1.66, -0.74], "Al143": [0.88, 0.94, -2.26], "Al164": [1.13, -1.91, 0.8], "O199": [2.4, -1.01, -0.23], "Al125": [-1.03, 0.19, 2.46], "O215": [-1.54, 1.99, 1.82], "O225": [-0.28, -2.8, 1.47], "Al134": [-2.78, 1.38, 0.52], "O206": [1.59, -0.67, -2.67], "O176": [-1.99, 2.65, -0.67], "O171": [1.0, -3.1, -0.81], "O113": [-0.63, 1.7, -3.0], "Al159": [-1.5, -3.2, 0.25], "Al140": [-1.79, -2.02, -2.46], "Al156": [2.41, -2.21, -1.57], "Al129": [3.56, -0.82, 1.1], "O221": [2.62, -2.19, 1.91], "O227": [-2.37, -0.66, -3.34], "Al147": [2.83, 2.7, -1.47], "O114": [1.97, 2.05, -3.21], "O180": [3.71, -3.41, -0.62], "O216": [-3.08, -3.26, -2.77], "Al133": [4.16, -3.42, 1.15], "O196": [2.75, -4.65, 1.94], "Al148": [-3.26, -4.36, 2.3], "O165": [-5.31, -3.27, 2.95], "Al150": [4.57, 4.84, 3.2], "O210": [5.19, 5.16, 1.43]}}, "other_routes_in_r²SCAN": ["Its top lies 0.14 eV under the given one's."], "run_times": ["r²SCAN relaxation in our DFT code (230 atoms): 73 s on 16 vCPUs (AMD EPYC).", "r²SCAN single point with a search for lower states in our DFT code, 4 runs (230 to 231 atoms): 100 to 146 s each on 16 vCPUs (AMD EPYC, Intel Xeon).", "sketches of the reaction's routes from a model of springs: 3 s on 2 vCPUs (Intel Xeon).", "searches for saddles and their ends with a learned potential, and not DFT (231 atoms): 55 s on one shared H100.", "r²SCAN single point in our DFT code, 4 runs (231 atoms): 36 to 49 s each on 16 vCPUs (AMD EPYC, Intel Xeon).", "r²SCAN relaxation of a reaction's end in our DFT code, 6 runs (231 atoms): 52 to 88 s each on 16 vCPUs (AMD EPYC, Intel Xeon).", "r²SCAN elastic band in our DFT code, 2 runs (231 atoms): 385 to 598 s each on 16 vCPUs (AMD EPYC).", "HSE06 relaxation in our DFT code (230 atoms): 186 s on 16 vCPUs (AMD EPYC).", "HSE06 single point with a search for lower states in our DFT code (230 atoms): 371 s on 32 vCPUs (AMD EPYC).", "HSE06 relaxation of a reaction's end in our DFT code, 2 runs (231 atoms): 13 s each on one H200.", "HSE06 elastic band in our DFT code (231 atoms): 63 s on one H200.", "HSE06 single point with a search for lower states in our DFT code, 3 runs (231 atoms): 27 to 32 s each on one H200.", "HISS single point with a search for lower states in our DFT code, 3 runs (231 atoms): 42 to 58 s each on one H200.", "HISS single point with a search for lower states in our DFT code (230 atoms): 462 s on 32 vCPUs (AMD EPYC).", "r²SCAN displacements of hydrogen in our DFT code, 3 runs (231 atoms): 195 to 482 s each on 16 vCPUs (AMD EPYC, Intel Xeon)."]}